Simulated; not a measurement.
{"formula": "Na3Sc3TeSe8", "space_group": "R-3m", "property": "relaxed structure and formation energy", "method": {"name": "r²SCAN+rVV10", "program": "dft"}, "notes": ["A learned potential took the relaxation's first steps, and DFT finished it. No distortion of lower symmetry was looked for, except any that an order of spins or orbitals brings, so the crystal may be unstable against one.", "The values with spin–orbit coupling rest on a further run, with no atom moved. All the others leave it out.", "The hull is built from a list of measured and predicted phases of these elements, in the same method. Most of those were relaxed by a learned potential and then loosely by DFT, which in a few left the potential's cell as it was.", "In our tests the cohesive energies of 22 transition metals missed by 0.4 eV per atom on average, and a compound carries its elements' errors in proportion.", "A label such as Se1 counts that element's sites, in the structure's order.", "Our list of phases has no other structure of this formula, so none was compared.", "The gap in r²SCAN+rVV10 is typically 20 to 30% too narrow, by our tests."], "values": {"formation_energy_eV_per_atom": -1.475, "energy_above_hull_meV_per_atom": 6, "cohesive_energy_eV_per_atom": 4.15, "band_gap_eV": 1.57, "gap_is_direct": false, "least_direct_gap_eV": 1.75, "density_g_per_cm3": 4.39, "volume_Å3_per_atom": 24.31, "magnetic_order": "none", "formation_energy_with_spin_orbit_eV_per_atom": -1.471, "band_gap_with_spin_orbit_eV": 1.51, "least_direct_gap_with_spin_orbit_eV": 1.68, "dimensions_of_bonding": 3, "is_polar": false, "nearest_neighbours_Å": {"Sc–Se": 2.71, "Te–Se": 2.79, "Na–Se": 2.96}, "neighbours": {"Na": "6 Se (2 at 2.96 and 4 at 2.97 Å) [NaSe₆ octahedron, angles 83 to 97°]", "Sc": "6 Se (4 at 2.71 and 2 at 2.72 Å) [ScSe₆ octahedron]", "Te": "6 Se at 2.79 Å [TeSe₆ octahedron]", "Se1": "3 Sc at 2.72 Å and 3 Na at 2.96 Å", "Se2": "2 Sc at 2.71 Å, 1 Te at 2.79 Å and 2 Na at 2.97 Å"}, "shortest_distances_of_other_pairs_Å": {"Na–Na": 3.92, "Sc–Sc": 3.92}, "lowest_mixture_of_other_formulas": [{"formula": "NaScSe2", "space_group": "R-3m", "share_of_atoms": 0.8, "formation_energy_eV_per_atom": -1.847, "structure_is_by_analogy": true}, {"formula": "TeSe2", "space_group": "C2", "share_of_atoms": 0.2, "formation_energy_eV_per_atom": -0.014, "structure_is_from": "the Materials Project"}], "energy_above_that_mixture_meV_per_atom": 6}, "structure": {"cell": {"a": 7.845, "c": 20.523}, "sites": [["Na", "9d", 0.5, 0, 0.5], ["Sc", "9e", 0.5, 0, 0], ["Te", "3a", 0, 0, 0], ["Se", "6c", 0, 0, 0.2597], ["Se", "18h", 0.1623, 0.8377, 0.5916]], "relaxed_in": "r²SCAN+rVV10", "before_relaxation": {"source": "a calculated one from the Alexandria database", "space_group": "R-3m", "cell": {"a": 7.912, "c": 21.021}, "sites": [["Na", "9d", 0.5, 0, 0.5], ["Sc", "9e", 0.5, 0, 0], ["Te", "3a", 0, 0, 0], ["Se", "6c", 0, 0, 0.2609], ["Se", "18h", 0.1624, 0.8376, 0.5931]]}}, "notes_on_the_results": {"notes": ["Through its 6 Se, Na shares edges with 4 Na, 4 Sc and 2 Te, and corners with 6 Sc. Through its 6 Se, Sc shares edges with 4 Na, 4 Sc and 2 Te, and corners with 6 Na. Through its 6 Se, Te shares edges with 6 Na and 6 Sc.", "The formation energy is relative to bcc Na, hcp Sc (ferromagnetic in r²SCAN+rVV10, unlike the real metal; the moments lower that metal by about 40 meV per Sc atom), trigonal Te and trigonal Se.", "No moments survive from a start with parallel spins.", "The band gap is indirect, from a point near k = (0.19, 0.41, 1) to the zone-boundary point k = (0.5, 0, 0.5). The least direct gap lies at the zone-boundary point k = (0.5, 0, 0.5). Here k is in the reciprocal axes of the conventional cell."], "on_the_method": {"known_error": "On compounds with a large volume per atom in our tests, it missed measured formation enthalpies by 0.06 eV per atom and volumes by 1.7% on average. Its competing phases and elements may have used any of our builds. Put on one zero, their energies agreed within 0.13 meV per atom in nine of ten, but about one magnetic run in fifty ended in another state."}}, "run_times": {"relaxation_and_ground_state": ["The learned potential PET-MAD, first guess at the structure, which DFT may not use (15 atoms): 12 s on 4 vCPUs (AMD EPYC).", "r²SCAN+rVV10 single point, 3 runs (15 atoms): from 11 s (16 k-points) to 19 s (5×5×5 k-mesh) on 4 vCPUs (Intel Xeon), summing to 45 s.", "r²SCAN+rVV10 relaxation (15 atoms, 3×3×3 k-mesh, 6 steps): 24 s on 4 vCPUs (Intel Xeon).", "r²SCAN+rVV10 single point with band energies, 2 runs (15 atoms, 3×3×3 k-mesh): 11 s (bands at 40 k-points) and 11 s (bands at 33 k-points) on 16 vCPUs (Intel Xeon).", "r²SCAN+rVV10 single point with band energies (15 atoms, 3×3×3 k-mesh, bands at 21 k-points): 27 s on 4 vCPUs (Intel Xeon).", "r²SCAN+rVV10+SOC single point with band energies (15 atoms, 16 k-points, bands at 10 k-points): 16 s on 16 vCPUs (Intel Xeon).", "Together these used 17 vCPU-minutes."]}}